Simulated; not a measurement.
{"title": "SiH₃CH₃(g) → SiH₂CH₃* + H*, at two neighbouring top atoms (bare Si and bare Si) on otherwise H-covered 4H-SiC(0001)", "sort": "dissociative adsorption", "process": "epitaxy on 4H-SiC from the vapour, or its doping, pretreatment or contamination", "equation": "SiH₃CH₃(g) → SiH₂CH₃* + H*", "surface": "H-covered 4H-SiC(0001): the face that ends in Si. Each dangling bond bears H, except at the reacting site. The site is two neighbouring top atoms (Si and Si), which are bare. What it costs to uncover a site isn't counted. In the equation, * marks a group on the surface.", "molecules": ["methylsilane"], "series": [{"series": "dissociative adsorption, as the reaction changes (crystal: 4H-SiC; face: (0001); cover of the other sites: H; at two neighbouring top atoms (bare Si and bare Si))", "what_changes": "the reaction", "here": "SiH₃CH₃(g) → SiH₂CH₃* + H*"}, {"series": "dissociative adsorption, as the face changes (reaction: SiH₃CH₃(g) → SiH₂CH₃* + H*; crystal: 4H-SiC; cover of the other sites: H)", "what_changes": "the face", "here": "(0001), at two neighbouring top atoms (bare Si and bare Si)"}], "method": {"slab": "The slab has 8 atomic layers, and was built at the bulk's r²SCAN+rVV10 lattice constants. Its lowest two layers are held, as is the underside's ending of H. The top's reconstruction and cover were chosen, and weren't tested against others. For this record DFT relaxed all but the 36 held atoms of the slab's 118 (Si₄₈C₄₈H₂₂), in a periodic cell of 10.65 by 10.65 Å at 120° (0.98 nm²) that is 27.5 Å high.", "dft": "Plane-wave PAW DFT in our DFT code, with a cutoff of 510 eV (around which the plane waves fade out), a 2×2 mesh of k-points shifted from Γ by 0.5 and 0.5 of a step, Gaussian smearing of 0.02 eV and a dipole correction. Each gas is one molecule in a box, at the same cutoff. Structures were converged on r²SCAN+rVV10's own forces, to 0.03 eV/Å unless a doubt says otherwise, by our optimiser, in which a learned potential only chooses the next point. Each energy is then a single point with a search for lower electronic states, magnetic ones included. The values in HSE06-D3(BJ), rev-vdW-DF2, RPBE and ωB97M-V are such single points on r²SCAN+rVV10's structures, and not those methods' own minima or saddles. RPBE has no dispersion term, so can put a state that dispersion binds, as it does a large adsorbed molecule, far too high.", "search": "Paths were searched with the potential PET-MAD (PET-MAD-S 1.6, learned from r²SCAN without spin), with D3(BJ) added. From 2 choices of reacting atoms it relaxed 301 poses with the bonds half made, tried to climb from 19 of them to saddles, and drove the bonds from 30 other starts, and found 4 paths, repeats included. 2 of the lowest paths were then tried in DFT. A path, or another reaction altogether, may exist.", "zero_point_terms": "They are harmonic, from the vibrations of 20 atoms at and around the reacting bonds, with all the others held. Each is for r²SCAN+rVV10's own states, and needn't suit a method whose value is between others.", "warnings": "The optimiser's points go through the program's interface for dynamics, which can warn of a trajectory's energy whenever the search jumps to an unrelated structure. A real change of electronic state at a given structure shows against its single point, and is then listed as a doubt."}, "known_errors": ["This sort of step missed our check against measurements. Against 3 measured activation energies of hydrides' and HCl's sticking on Si(001) and Ge(001), with zero-point terms added and the lowest of our mechanisms for each, r²SCAN+rVV10 was off by 0.33 eV on average (98% of their mean size), and too low in each. On the same structures the error was 0.26 eV (77%) in HSE06-D3(BJ), 0.21 eV (62%) in rev-vdW-DF2, 0.19 eV (57%) in RPBE. An apparent activation energy of sticking is only a rough measure of the saddle's energy from the gas.", "In 94 random steps of this kind, a second search with two to four times the tries found a path more than 0.1 eV lower, or one with no barrier, in 6, where barriers averaged 1.0 eV. Six slower ones hadn't ended, and neither search can find a mechanism that wasn't among its routes.", "On our structures, mostly of non-metals, VASP's single points repeated 133 of r²SCAN+rVV10's barriers to 0.008 eV on average (1% of their mean size), and 159 reaction energies to 0.012 eV (1%). A finer k-mesh moved such values by under 0.01 eV on average (under 1%), and by 0.17 eV at most.", "Energies are electronic ones, extrapolated to no smearing, with no zero-point, thermal or entropy terms and no spin–orbit coupling. They hold for this slab and coverage, and the slab's size wasn't varied for this case."], "doubts": ["Some of these results are doubtful; see the notes after them."], "reacting_bonds": {"where_the_product's_search_began": "SiH₂CH₃ goes to a surface Si atom and H to the other", "bonds_to_form": ["Si119–Si5", "H124–Si1"], "bonds_to_break": ["Si119–H124"]}, "outcome": "No path for this step was found, so the barrier is unknown. One search ended thus: “The path has a hump, at which no saddle was found.” The product is the lowest that a separate search with the potential found, relaxed by DFT.", "values": [{"quantity": "barrier", "definition": "No path was found.", "eV": null}, {"quantity": "reaction energy", "definition": "The energy of the surface after the step less that of the reactants apart. It's negative where the step releases energy.", "eV": {"r²SCAN+rVV10": -2.95, "HSE06-D3(BJ)": -3.33, "rev-vdW-DF2": -2.97, "RPBE": -2.19, "ωB97M-V": -3.42}, "agreement": "The slab's 4 methods with dispersion agree on the sign, and span 0.47 eV, or 16% of r²SCAN+rVV10's value. RPBE, without dispersion, has the same sign as r²SCAN+rVV10.", "zero_point_term_to_add_eV": {"r²SCAN+rVV10": 0.09}}], "states": {"about": "All of these are r²SCAN+rVV10's, unless a key names another method. An atom's number is its place in the cell, and a bonded neighbour is any atom within about 1.3 times the sum of the covalent radii, which at a saddle can be a mere contact. Energies count from the surface before the step, with any arriving gas far away. Stiff vibrations are the harmonic ones above 1300 cm⁻¹, of the atoms around the reacting bonds alone. Atoms' moments are Hirshfeld's. A slab's gap and edges are those of the whole thin slab at its k-points, surface states and underside included, so they aren't the material's own. Those points omit Γ, so they can overstate even the slab's gap, and serve only to compare states. Where a molecule has no bound empty level, its LUMO is a state of its box. The dipole is the whole cell's, and is positive where its positive end is on top.", "in_order": [{"state": "the surface before the step", "is": "a minimum", "bonded_neighbours_Å": {"Si1": "C23 1.88, C15 1.88, C13 1.88", "Si5": "C19 1.88, C15 1.88, C18 1.88"}, "bader_charges_e": {"Si1": 2.16, "Si5": 2.16}, "moments_muB": {"cell": -2.0, "Si1": -0.61, "Si5": -0.61, "C15": -0.11}, "gap_eV": {"r²SCAN+rVV10": 1.67, "HSE06-D3(BJ)": 2.09}, "band_edges_from_the_vacuum_eV": {"r²SCAN+rVV10": {"highest_filled": -5.28, "lowest_empty": -3.61}, "HSE06-D3(BJ)": {"highest_filled": -5.52, "lowest_empty": -3.43}}, "dipole_e_Å": -1.01}, {"state": "the arriving gas", "is": "a molecule of SiCH₆", "lengths_Å": {"Si119–H124": 1.48}, "stiff_vibrations_per_cm": [1457, 1458, 2216, 2217, 2221, 3039, 3117, 3118], "bonded_neighbours_Å": {"Si119": "H126 1.48, H125 1.48, H124 1.48, C120 1.87", "H124": "Si119 1.48"}, "bader_charges_e": {"Si119": 2.81, "H124": -0.7}, "homo_lumo_gap_eV": {"r²SCAN+rVV10": 8.06, "HSE06-D3(BJ)": 8.33}}, {"state": "the surface after the step", "is": "a minimum", "energy_eV": -2.95, "lengths_Å": {"Si119–Si5": 2.41, "H124–Si1": 1.49, "Si119–H124": 3.28}, "stiff_vibrations_per_cm": [1455, 1457, 2155, 2213, 2215, 3032, 3110, 3132], "bonded_neighbours_Å": {"Si1": "H124 1.49, C15 1.88, C23 1.88, C13 1.88", "Si5": "C18 1.90, C15 1.90, C19 1.90, Si119 2.41", "Si119": "H125 1.48, H126 1.49, C120 1.88, Si5 2.41", "H124": "Si1 1.49"}, "bader_charges_e": {"Si1": 2.86, "Si5": 2.07, "Si119": 2.15, "H124": -0.69, "sum over the atoms from the gas": -0.61}, "gap_eV": {"r²SCAN+rVV10": 3.13, "HSE06-D3(BJ)": 3.73}, "band_edges_from_the_vacuum_eV": {"r²SCAN+rVV10": {"highest_filled": -5.97, "lowest_empty": -2.85}, "HSE06-D3(BJ)": {"highest_filled": -6.36, "lowest_empty": -2.63}}, "dipole_e_Å": -0.88}]}, "structures": {"about": "Positions in Å of the reacting groups and the atoms that hold them, with the vacuum along +z. The slab is periodic in its plane, so two bonded atoms may be printed a cell apart. The minima and saddles are r²SCAN+rVV10's.", "the surface before the step": "Si1 1.78 0.00 15.22; Si5 1.78 3.08 15.22; C13 3.56 0.00 14.63; C15 0.88 1.54 14.63; C18 3.56 3.07 14.63; C19 0.88 4.62 14.62; C23 0.88 -1.55 14.62", "the surface after the step": "Si1 1.78 0.00 15.24; Si5 1.78 3.07 15.32; C13 3.55 0.00 14.62; C15 0.88 1.54 14.65; C18 3.55 3.07 14.64; C19 0.89 4.61 14.65; C23 0.89 -1.54 14.62; Si119 1.70 3.11 17.73; C120 3.12 2.43 18.76; H121 2.87 2.62 19.81; H122 3.24 1.36 18.62; H123 4.07 2.92 18.54; H124 1.79 -0.01 16.74; H125 0.47 2.38 18.13; H126 1.48 4.53 18.13"}, "notes_on_the_results": {"doubts": ["One of the potential's lowest adsorbed complexes reacted as DFT relaxed it, by this step or another, so there may be a way with no barrier, or a deeper well before the saddle.", "The program warned of the electronic state or energy of the surface before the step (changed order)."]}, "run_times": ["relaxations with the learned potential PET-MAD and D3(BJ) (118 atoms): 30 s on 8 vCPUs (Intel Xeon).", "r²SCAN+rVV10 relaxation in our DFT code, with the learned potential PET-MAD choosing the steps, 12 runs (118 to 126 atoms): 104 to 2,092 s each on 16 vCPUs (AMD EPYC, Intel Xeon).", "r²SCAN+rVV10 single point in our DFT code, with a search for lower electronic states, 12 runs (118 to 126 atoms): 109 to 338 s each on 16 vCPUs (AMD EPYC, AMD EPYC 9755, Intel Xeon).", "search for the step's paths with the learned potential PET-MAD and D3(BJ), 2 runs (126 atoms): 3,438 to 3,957 s each on 16 vCPUs (AMD EPYC, Intel Xeon).", "r²SCAN+rVV10 relaxation of a molecule in our DFT code, with the learned potential PET-MAD choosing the steps (8 atoms): 19 s on 8 vCPUs (AMD EPYC).", "r²SCAN+rVV10 single point of a molecule in our DFT code, with a search for lower electronic states (8 atoms): 18 s on 8 vCPUs (AMD EPYC).", "r²SCAN+rVV10 search for saddles and their ends in our DFT code, with the learned potential PET-MAD choosing the steps, 2 runs (126 atoms): 12,623 to 12,829 s each on 16 vCPUs (AMD EPYC, Intel Xeon).", "search for the lowest product with the learned potential PET-MAD and D3(BJ) (126 atoms): 319 s on 16 vCPUs (AMD EPYC).", "rev-vdW-DF2 single point of a molecule in our DFT code, with a search for lower electronic states (8 atoms): 14 s on 8 vCPUs (AMD EPYC).", "RPBE single point of a molecule in our DFT code, with a search for lower electronic states (8 atoms): 9 s on 8 vCPUs (AMD EPYC).", "HSE06-D3(BJ) single point of a molecule in our DFT code, with a search for lower electronic states (8 atoms): 14 s on 8 vCPUs (AMD EPYC).", "ωB97M-V single point of a molecule in our DFT code, with a search for lower electronic states (8 atoms): 40 s on 8 vCPUs (AMD EPYC).", "rev-vdW-DF2 single point in our DFT code, with a search for lower electronic states, 2 runs (118 to 126 atoms): 56 to 90 s each on 16 vCPUs (AMD EPYC).", "RPBE single point in our DFT code, with a search for lower electronic states, 2 runs (118 to 126 atoms): 86 to 93 s each on 16 vCPUs (AMD EPYC, Intel Xeon).", "HSE06-D3(BJ) single point in our DFT code, with a search for lower electronic states (118 atoms): 232 s on 16 vCPUs (AMD EPYC).", "ωB97M-V single point in our DFT code, with a search for lower electronic states (118 atoms): 1,296 s on 16 vCPUs (AMD EPYC).", "HSE06-D3(BJ) single point in our DFT code, with a search for lower electronic states (126 atoms): 19 s on one H100.", "ωB97M-V single point in our DFT code, with a search for lower electronic states (126 atoms): 53 s on one H100.", "r²SCAN+rVV10 force constants by finite differences in our DFT code, 2 runs (118 to 126 atoms): 1,525 to 1,850 s each on 16 vCPUs (AMD EPYC, Intel Xeon).", "r²SCAN+rVV10 force constants by finite differences in our DFT code (8 atoms): 98 s on 8 vCPUs (AMD EPYC)."]}